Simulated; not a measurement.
{"formula": "Ti2SnO6", "space_group": "P-31m", "property": "point defect", "of": {"defect": "Sn on Ti's site"}, "method": {"name": "HSE06 supercell at one k-point, with the atoms held where r²SCAN left them after a search in PBEsol, and corrected for its size", "program": "VASP 6.6.1, with our DFT code for the band gap and the permittivities, and pydefect 0.10.1 for the correction", "known_error": "This sort of defect wasn't checked systematically, but donors' levels deeper than 0.1 eV were 0.3 eV from measured ones on average, and anion vacancies' 0.5 eV."}, "notes": ["Charges from +2 to −2 were calculated, in a supercell of 72 atoms whose images lie 10.0 Å apart. There, at one mean-value k-point, away from Γ, VASP relaxed 15 defect structures with PBEsol, and then, with r²SCAN, the best at each charge that the defect held. A relaxation stops, often at its first step in the second functional, once it is predicted to gain under 4 meV more in the first or 8 meV in the second, and that gain is counted. One that runs out of steps may have up to 50 meV left. The size correction (after Kumagai and Oba) uses a static permittivity of 18 to 58 by axis.", "An electron that might trap itself beside it wasn't sought. Only the nearest neighbours are listed, so longer bonds may be left out.", "In such a compound of Ti, HSE06's gap may be too wide as well as too narrow, and the levels' depths err with it.", "The remaining notes are on the crystal's structure and ground state.", "The gap in r²SCAN is typically 20 to 30% too narrow, by our tests."], "caution": "Some of these results are doubtful; see the notes after them.", "values": {"host_band_gap_eV": 3.47, "stable_charges": null, "transition_levels": [{"charges": "+1/0", "above_valence_band_eV": null, "below_conduction_band_eV": null}]}, "structure": {"cell": {"a": 5.012, "c": 4.449}, "sites": [["Ti", "2c", "1/3", "2/3", 0], ["Sn", "1b", 0, 0, 0.5], ["O", "6k", 0.3435, 0, 0.2356]], "relaxed_in": "r²SCAN", "starting_structure": "a calculated one from the Alexandria database"}, "ground_state": {"method": "r²SCAN", "program": "our DFT code", "energy_above_hull_meV_per_atom": 45, "magnetic_order": "none"}, "notes_on_the_results": {"notes": ["VASP then ran HSE06 on two of the defect's structures and on the perfect cell, with the atoms held. Those are the states that were stable in r²SCAN or might become so, and the hybrid hasn't tested any other charge. The valence-band top is the perfect cell's highest level, moved by r²SCAN's step from its k-point to the true top, and the gap of 3.5 eV is HSE06's by our DFT code. These values leave out spin–orbit coupling, which hardly changes the ground state's gap.", "The study in r²SCAN has these doubts. A hole traps itself beside it by 0.55 eV, and in the perfect crystal by 0.49 eV, so the defect hardly binds it, and the energy and levels at a charge of +1 aren't counted. The hybrid ran only on its structures, so a level beside a charge of +1 isn't settled here either.", "As the Fermi level rises through the gap, the defect's charge seems to go from +1 to 0. (+1/0) isn't settled, and came out 0.39 eV above the valence-band top and 3.09 eV below the conduction-band bottom. No negative state was found to be stable in the gap.", "Counting from the valence-band top, the study from r²SCAN's energies, in the same gap, has (+1/0) at 0.55 eV. That study's energy at a charge of +1 isn't plain r²SCAN's, whose self-interaction tends to spread a carrier. The trapped hole's energy is taken from its orbital, as calculated in the same structure without that carrier. Not all of that study's levels are settled.", "At a charge of 0, it has 6 O at 2.03 Å, where Ti had 6 O at 1.95 Å. At a charge of +1, with one unpaired electron and 58% of the atoms' spin on one O, it has 6 O at 2.02 to 2.11 Å, where Ti had 6 O at 1.95 Å.", "With self-interaction taken out, the study in r²SCAN traps a hole 0.55 eV from the valence-band top, at a charge of +1. Methods can differ by half an eV or more on such a carrier, even on one structure."]}, "run_times": {"this_property": ["Our DFT code, r²SCAN single point (9 atoms, 5×5×5 k-mesh): 5 s on 4 vCPUs (Intel Xeon 6975P-C).", "Our DFT code, HSE06 single point with band energies (9 atoms, 5×5×5 k-mesh, bands at 5 k-points): 22 s on 16 vCPUs (AMD EPYC).", "Our DFT code, r²SCAN single point with band energies (9 atoms, 252 k-points, bands at 4 k-points): 5 s on 4 vCPUs (Intel Xeon 6975P-C).", "Our DFT code, r²SCAN DFPT Γ-point phonons, permittivity and Born charges with their ground state (9 atoms, 150 k-points, further k-points of its own for the field's response): 42 s on 4 vCPUs (Intel Xeon 6975P-C).", "pydefect, finite-size charge corrections, 17 runs: 2 to 3 s each on 4 vCPUs, summing to 46 s.", "Its runs, timed or not, include those on the perfect crystal, and the semilocal search for the defect's structures."]}}